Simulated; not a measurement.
{"formula": "Ba2CePaN4", "space_group": "P2/m", "property": "band gap", "method": {"name": "HSE06, without phonons or spin–orbit coupling", "program": "dft", "known_error": "In our tests HSE06 left no gap in two magnets that are measured to have one of about 1 eV or more."}, "notes": ["The calculation keeps the crystal's symmetry, so it could miss a gap that needs orbitals or charges to order, or atoms to pair.", "The remaining notes are on the crystal's structure and ground state.", "Few compounds of Pa have been made, so a missing competing phase is likelier than usual.", "r²SCAN leaves the 4f electron of trivalent Ce at the Fermi level, which can make an insulator a metal. A partly filled 4f shell has several states in r²SCAN, and a calculation can end in one that is up to 0.1 eV per atom above the lowest.", "DFT can miss strong correlation in the 5f bands of protactinium, so the real states at the Fermi level may be quite different."], "caution": "Some of these results are doubtful; see the notes after them.", "structure": {"cell": {"a": 6.319, "b": 3.653, "c": 6.727, "beta": 108.2}, "sites": [["Ba", "1a", 0, 0, 0], ["Ba", "1e", 0.5, 0.5, 0], ["Ce", "1f", 0, 0.5, 0.5], ["Pa", "1g", 0.5, 0, 0.5], ["N", "2m", 0.2425, 0, 0.6792], ["N", "2n", 0.2857, 0.5, 0.3202]], "relaxed_in": "r²SCAN", "starting_structure": "a calculated one from the Alexandria database"}, "values": {"band_gap_eV": 0.0}, "ground_state": {"method": "r²SCAN", "program": "dft", "energy_above_hull_meV_per_atom": 3, "band_gap_eV": 0.0, "band_gap_with_spin_orbit_eV": 0.0, "magnetic_order": "ferromagnetic", "kind_of_order_is_decided_in_this_method": false}, "notes_on_the_results": {"notes": ["Neither spin has a gap at the Fermi level in HSE06.", "The moments change markedly in HSE06: one on Ce is 0.03 μB, against 0.17 μB in r²SCAN.", "The remaining notes are on the crystal's structure and ground state.", "The magnetic order is undecided, since the lowest states are too close to rank with confidence. DFT often gives a metal weak moments that the real one lacks, so this one's may not be real."]}, "run_times": {"this_property": ["HSE06 single point with band energies, 2 runs (8 atoms, 96 k-points, bands at 11 k-points, spin-polarised): 7.4 to 9.6 min each on 16 vCPUs.", "PBEsol+U single point, 4 runs (8 atoms, 16 k-points, spin-polarised): 10 to 97 s each on 4 vCPUs, summing to 2.2 min.", "PBEsol+U search for the lowest filling of the orbitals (8 atoms, 16 k-points, spin-polarised, light settings): 11 s on 4 vCPUs (Intel Xeon).", "Together these used 4.7 vCPU-hours."]}}